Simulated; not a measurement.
{"formula": "UBr2Cl2", "space_group": "C2/m", "property": "effective masses", "method": {"name": "r²SCAN+rVV10 without spin–orbit coupling or phonons, as the bare bands' conductivity masses, averaged over each edge's carriers at 300 K", "program": "The DFT code and BoltzTraP2 26.3.1"}, "notes": ["The layers lie in the ab plane.", "A carrier's mass is the harmonic mean over directions.", "The distance to the next band is the least at one k-point, among the states within 0.1 eV of the edge.", "The moments are held in their order, which a real crystal may have lost at 300 K. Another order, even of nearly the same energy, can halve or double a heavy mass.", "Values are capped at 50 mₑ. A heavier mass is only rough, and the interpolation's noise can make it far too light.", "In reality an actinide's 5f bands are much changed by spin–orbit coupling and by correlation, which are left out, so the figures for any edge that is made of them are only a rough guide.", "The remaining notes are on the crystal's structure and ground state.", "A partly filled 5f shell has several states in r²SCAN, and a calculation can end in one that is up to 0.1 eV per atom above the lowest, with another gap and another ranking of the magnetic orders.", "The ground state's moments on uranium are the spins alone, without the orbital moments that spin–orbit coupling brings. The real moments on uranium, and their order, may be quite different, or they may vanish.", "r²SCAN puts the filled 5f levels of uranium too high and the empty ones too low, so the real gap may be much wider than r²SCAN's, as it was by 1.5 to 2 eV in our tests of three dioxides.", "With spin–orbit coupling a gap in r²SCAN+rVV10 is usually too narrow, so it needn't be nearer the real one than the gap without.", "r²SCAN+rVV10 can choose the wrong magnetic order, or give one to a crystal that really has none."], "caution": "Some of these results are doubtful; see the notes after them.", "structure": {"cell": {"a": 10.809, "b": 8.36, "c": 6.999, "beta": 93.23}, "sites": [["U", "4i", 0.2012, 0, 0.4342], ["Br", "4i", 0.0576, 0, 0.7558], ["Br", "4i", 0.3397, 0, 0.1336], ["Cl", "8j", 0.1387, 0.3077, 0.3504]], "relaxed_in": "r²SCAN+rVV10", "starting_structure": "a calculated one, made by putting other elements into a structure from the Materials Project or the Crystallography Open Database and relaxing it with the learned potential PET-OMat"}, "values": {"electron_mass_mₑ": 8.2, "electron_masses_by_direction_mₑ": {"along b": 4.0, "along a": 8.5, "normal to the ab plane": "over 50"}, "electron_mass_within_layers_mₑ": 5.5, "electron_density_of_states_mass_mₑ": 6.3, "effective_density_of_conduction_states_at_300_K_per_cm3": 3.9e+20, "distance_to_the_next_conduction_band_of_its_spin_eV": 0.08, "hole_mass_mₑ": 16, "hole_masses_by_direction_mₑ": {"along b": 8.2, "along a": 15, "normal to the ab plane": "over 50"}, "hole_mass_within_layers_mₑ": 11, "hole_density_of_states_mass_mₑ": 12, "effective_density_of_valence_states_at_300_K_per_cm3": 1e+21, "distance_to_the_next_valence_band_of_its_spin_eV": 0.01}, "ground_state": {"method": "r²SCAN+rVV10", "program": "dft", "energy_above_hull_meV_per_atom": 6, "magnetic_order": "antiferromagnetic", "kind_of_order_is_decided_in_this_method": false}, "notes_on_the_results": {"notes": ["Electrons: 4.03 mₑ along b, 8.49 along a and 1100 normal to the ab plane, with a harmonic mean of 8.18. Within the layers the mass runs from 4.03 mₑ along b to 8.49 along a, with a harmonic mean of 5.47. Their density-of-states mass, with all bands and valleys, is 6.26 mₑ. At the edge's own wavevector, the next band of its spin lies 0.25 eV higher. Among the states within 0.1 eV of the edge, that vertical distance falls to about 0.08 eV.", "Holes: 8.23 mₑ along b, 15.2 along a and over 35000 normal to the ab plane, with a harmonic mean of 16.0. Within the layers the mass runs from 8.23 mₑ along b to 15.2 along a, with a harmonic mean of 10.7. Their density-of-states mass, with all bands and valleys, is 11.9 mₑ. At the edge's own wavevector, the next band of its spin lies 0.15 eV lower. Among the states within 0.1 eV of the edge, that vertical distance falls to about 0.01 eV.", "HSE06 puts a band edge in another valley, so the masses may differ from these.", "The gap of these bands, 0.92 eV, is well under HSE06's, 2.96, so their edges may be other states than the real ones, or have other shapes.", "The magnetic cell is twice as large as the crystal's primitive cell. That folds the bands, so the next band can be the same one, brought from another wavevector.", "The remaining notes are on the crystal's structure and ground state.", "The magnetic order is undecided, since the lowest states are too close to rank with confidence.", "The gap depends on the order: in r²SCAN+rVV10 and on the same k-points, another state, with a net moment of 2.0 μB per formula unit, has a gap that is 0.07 eV narrower."], "on_the_method": {"known_error": "We have no test on magnets or on bands as narrow as its electrons' and holes', whose masses depend strongly on the functional, and whose real carriers often hop as small polarons."}}, "run_times": {"this_property": ["r²SCAN+rVV10 single point with band energies, 5 runs (20 atoms, 72 k-points, spin-polarised): from 19 s (bands at 1 k-point) to 4.6 min (bands at 320 k-points) on 16 vCPUs, summing to 10 min.", "BoltzTraP2, band interpolation and Boltzmann transport (20 atoms, 20 bands, 193 irreducible k-points): 5 s on 4 vCPUs (AMD EPYC).", "Together these used 2.7 vCPU-hours."]}}